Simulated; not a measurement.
{"formula": "Ag2Mg2F7", "space_group": "Fd-3m", "property": "lattice thermal conductivity", "of": {"temperature_K": 300}, "method": {"name": "harmonic phonons by finite displacements in r²SCAN", "program": "Our DFT code for the forces and phonopy 4.13 for the interpolation, with our own scripts for the force constants and sums", "known_error": "In our tests of r²SCAN, 11 of 136 crystals with a measured structure had an imaginary mode, and in 7 crystals whose lowest mode was at 20i to 73i cm⁻¹, VASP's lay within 9 cm⁻¹ of it."}, "notes": ["The electrons are smeared by 0.15 eV, which weakens any anomaly that comes from the Fermi surface.", "The k-points can move a metal's low modes far: in our tests a denser mesh raised one by half in one metal, and made a large imaginary one real in another.", "The spectrum is that of this magnetic state, and weak moments that the real metal lacks could hide an instability.", "The remaining notes are on the crystal's structure and ground state.", "Without a U, r²SCAN can turn an insulating oxide or halide with moments into a metal.", "r²SCAN can give a metal moments that are too large, or that the real one lacks, and can choose the wrong order."], "caution": "Some of these results are doubtful; see the notes after them.", "structure": {"origin_choice": 2, "cell": {"a": 10.264}, "sites": [["Ag", "16c", 0, 0, 0], ["Mg", "16d", 0.5, 0.5, 0.5], ["F", "8a", 0.125, 0.125, 0.125], ["F", "48f", 0.4243, 0.125, 0.125]], "relaxed_in": "r²SCAN", "starting_structure": "a calculated one from the Alexandria database"}, "values": {"conductivity_W_per_m_K": null}, "ground_state": {"method": "r²SCAN", "program": "our DFT code", "energy_above_hull_meV_per_atom": 15, "magnetic_order": "ferromagnetic"}, "notes_on_the_results": {"notes": ["No conductivity was calculated, since the Boltzmann equation needs every phonon to be real.", "There are imaginary modes at 1 of the 3 wavevectors that were calculated. The lowest calculated mode is 41i cm⁻¹ at X. It has 88% of its kinetic energy on F. F moves furthest. So in r²SCAN the crystal would distort at 0 K, but that functional can invent such a mode in a magnetic metal. In our test it gave a stable ferromagnet (hcp Co) a mode of about 250i cm⁻¹ in two codes, where PBEsol has a real one at 266 cm⁻¹.", "The remaining notes are on the crystal's structure and ground state.", "The Ag ions lie on a symmetry axis and, by a rough count from the net moment, may have their d level partly filled, and no run started from a Jahn–Teller distortion that alternates from ion to ion. So r²SCAN could have missed a gap that needs such a distortion, or an order of the orbitals or charges.", "The ground state's Fermi level lies about 0.1 eV below a gap of about 3.1 eV, with 2 holes between them for every 22 atoms."]}, "run_times": {"this_property": ["Our DFT code, r²SCAN single point, 26 runs (spin-polarised): from 10 s (22 atoms, 6×6×6 k-mesh) to 5.1 min (44 atoms, 256 k-points) on 16 vCPUs (AMD EPYC), summing to 57 min.", "phonopy, phonon spectrum and thermal properties from given force constants (22 atoms): 2 s on 4 vCPUs (Intel Xeon).", "phonopy, phonon density of states from given force constants (22 atoms): 2 s on 4 vCPUs (Intel Xeon).", "Together these used 15 vCPU-hours."]}}